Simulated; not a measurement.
{"material": "amorphous SiO₂/largely crystalline HfO₂ with an oxide layer of 50% B and 50% Ca, at 10.9×10¹⁴ cations/cm²", "family": "thinner and thicker dipole layers between amorphous silica and largely crystalline hafnia", "design": {"dopant": "B", "codopant": "Ca", "share": 50, "cations": 12}, "added_cations_1e14_per_cm2": {"B": 5.44, "Ca": 5.44}, "method": "Learned potentials made this structure. NEP89 quenched the two films, and PET-MAD relaxed them, and then, with every mass set to 25 u, melted the middle of the stack at 5000 K, held it at 3200 K for 4.5 ps, cooled it to 1400 K in 9 ps and then to 100 K, and relaxed it. r²SCAN at 500 eV (PAW, Γ point, dipole correction) then relaxed it for up to 12 steps, towards 0.12 eV/Å. Atoms tagged 0 stayed where the potentials put them, and those tagged 2 moved as one body. The undoped stacks' and crystalline oxides' values were calculated beforehand in the DFT code, with the same PAW files. A threshold shift is the vacuum step of a blank, which is the same stack with a layer of HfO₂, less this stack's. The blank's layer has as many cations as this one. What HSE06 adds to the blank is taken from a blank with eight. No cell was tested for whether bonds still join the silica to the hafnia.", "check_against_measurements": "At this dose the method failed its check. With La, Al and Y, mean shifts from the blank were 0.37 V off, where predicting no shift gives 0.29, though the three came out in the measured order. From the stack with no layer, which wasn't the check's zero, they were 0.20 V off. The measured values were interpolated or scaled from other doses, and the other elements and quantities are unchecked at this one. No measured shift was compared for B. No measured shift was compared for Ca.", "limits": "There is no silicon channel, gate metal or fixed charge, and the layer was put at the interface by hand. The potentials have no explicit long-range electrostatics. PET-MAD's energies favour large dipoles more than r²SCAN's do, so it probably exaggerates differences between layers. The slab's free faces can set its gap. The melt's height is fixed by an assumed volume for each oxide, which the added thickness mostly repeats.", "note": "This is one small glass. Its step scatters from glass to glass by 0.6 to 1.2 V, depending on the layer, so only the mean of many is a prediction. A state's shares are as the DFT code divides it among the atoms, and another division would give other shares.", "zero_of_the_shifts": "The blank only adds HfO₂ to HfO₂, which should shift nothing, yet its vacuum step lies 0.41 ± 0.05 V from that of the stack with no layer, for an unknown cause. So the zero of these shifts is unsure by about that much, and those from the blank were mostly more negative than the measured ones.", "threshold_shift_of_all_cells_V": {"mean": -0.853, "standard_error": 0.074, "cells": 128, "mean_from_the_stack_with_no_layer": -0.443}, "r2SCAN": {"vacuum_step_hafnia_less_silica_eV": 0.659, "slab_gap_eV": 3.6, "highest_filled_state_shares": {"O": 0.95, "Si": 0.0, "Hf": 0.04, "Ca": 0.0, "B": 0.0}, "lowest_empty_state_shares": {"O": 0.75, "Si": 0.22, "Hf": 0.0, "Ca": 0.02, "B": 0.01}, "threshold_shift_V": -2.463, "largest_force_left_eV_per_angstrom": 0.115, "dopants": {"B": {"effective_coordination_number": 2.92, "oxygen_bond_angstrom": 1.375, "share_of_its_oxygens_on_Si": 0.19, "share_of_its_oxygens_on_Hf": 0.44}, "Ca": {"effective_coordination_number": 4.72, "oxygen_bond_angstrom": 2.326, "share_of_its_oxygens_on_Si": 0.4, "share_of_its_oxygens_on_Hf": 0.48}}, "Si_O_Si_bridges": 43, "oxygens_on_one_Si": 10, "O_O_bonds": 0}, "structure_from_the_learned_potentials": {"cell_angstrom": [10.5, 10.5, 30.0], "elements": "O O Si O O O O Si O O O Si O O O Si O Si Si O O O O O O O Si O Si Si O O O Si O O Si O Si O Si O O O O Si O O Si O Si O O O O Si O O Si O O Si Si O O Si Si O Si Si O O O O Hf O O O O O O O O O Hf Hf O Hf Hf O O Hf O Hf O O O Hf O Hf Hf O O O O O O Hf Hf O O O Hf Hf O O Hf O Hf O O Hf O O O Hf O O O O Hf Hf O Hf O O O Hf O O O O Hf Hf Ca Ca O O O O O O O Ca B O O B B B O Ca B Ca O O B O O Ca O", "tags": "100010011000011001001011001001101010111110011001111100111000010011110011221211122212221211122112112121212221221112121211222212211112221121112121111111111111111111111111111", "positions_angstrom": [[6.49, 9.23, 10.036], [10.329, 9.98, 5.641], [3.38, 1.358, 6.344], [6.757, 5.049, 8.538], [0.931, 9.293, 10.025], [6.169, 8.656, 5.841], [4.841, 9.188, 8.023], [3.981, 7.283, 10.685], [4.95, 8.02, 16.036], [3.032, 5.545, 5.416], [8.821, 7.913, 5.717], [7.364, 7.682, 6.384], [7.902, 3.769, 6.569], [9.72, 8.376, 14.402], [2.78, 2.122, 10.369], [0.332, 0.782, 6.46], [10.494, 8.426, 7.749], [4.028, 2.125, 9.37], [10.331, 9.633, 8.839], [9.469, 2.91, 8.565], [9.063, 4.679, 10.568], [4.723, 3.605, 9.165], [2.284, 3.429, 12.518], [4.988, 0.854, 9.846], [10.488, 4.592, 6.861], [1.016, 7.548, 5.45], [10.129, 3.673, 9.857], [3.54, 8.05, 6.078], [9.413, 3.357, 7.005], [3.428, 8.71, 15.914], [8.506, 0.81, 13.761], [0.295, 0.471, 8.063], [0.228, 2.644, 10.94], [10.304, 8.426, 6.119], [6.674, 6.136, 13.572], [1.853, 0.997, 6.024], [1.027, 7.893, 10.851], [0.144, 1.752, 15.651], [3.588, 3.309, 13.475], [7.881, 7.13, 10.507], [1.678, 2.24, 11.573], [9.912, 2.078, 6.137], [6.963, 6.157, 6.081], [4.644, 6.314, 9.558], [0.886, 4.564, 9.324], [3.625, 4.202, 6.182], [1.872, 6.428, 7.582], [2.402, 7.063, 10.712], [7.721, 8.377, 9.475], [4.052, 8.937, 10.515], [5.554, 4.934, 9.63], [0.796, 8.149, 12.446], [3.558, 1.579, 7.951], [3.666, 2.724, 5.493], [6.034, 4.834, 11.179], [5.079, 9.765, 9.518], [5.586, 10.46, 13.399], [4.324, 0.111, 5.877], [2.386, 6.914, 6.098], [5.187, 4.408, 6.55], [7.48, 7.823, 7.984], [10.496, 7.17, 13.553], [4.714, 9.126, 6.422], [2.556, 3.998, 7.406], [10.384, 6.921, 10.278], [9.132, 6.228, 11.033], [5.579, 5.574, 12.582], [6.544, 2.144, 14.032], [6.7, 4.818, 6.927], [1.29, 4.928, 7.817], [9.374, 6.37, 12.628], [8.879, 9.519, 9.493], [6.398, 5.749, 24.52], [1.147, 8.503, 22.759], [3.017, 3.491, 19.143], [1.139, 5.776, 22.568], [9.824, 3.722, 16.817], [8.568, 2.88, 15.021], [0.136, 9.659, 16.171], [4.651, 8.505, 22.747], [4.65, 0.53, 22.562], [6.398, 0.499, 24.515], [3.04, 7.281, 20.449], [2.895, 5.751, 24.514], [9.9, 9.623, 23.057], [8.146, 1.786, 24.152], [3.185, 4.494, 20.872], [8.146, 7.035, 24.149], [0.975, 0.66, 20.397], [2.67, 1.889, 20.314], [7.993, 4.558, 18.915], [4.647, 1.788, 24.146], [4.646, 3.254, 22.757], [4.549, 0.795, 20.433], [7.977, 2.081, 18.774], [9.897, 8.188, 24.584], [9.923, 5.001, 20.542], [8.13, 0.71, 20.403], [6.395, 8.19, 24.571], [4.555, 6.047, 20.505], [4.647, 7.04, 24.141], [4.922, 7.335, 18.697], [6.395, 2.94, 24.581], [9.81, 2.043, 20.659], [1.143, 3.251, 22.756], [9.894, 5.746, 24.52], [8.153, 8.5, 22.759], [4.648, 6.15, 17.075], [9.892, 4.37, 23.049], [9.894, 2.938, 24.577], [6.357, 4.575, 20.894], [6.292, 7.139, 20.874], [9.662, 3.23, 18.962], [2.894, 4.371, 23.049], [9.88, 9.908, 20.832], [2.901, 8.19, 24.57], [3.051, 8.65, 19.104], [9.901, 0.498, 24.528], [1.333, 0.669, 17.008], [9.703, 7.482, 16.625], [2.895, 2.939, 24.576], [2.9, 9.622, 23.045], [8.153, 0.524, 22.571], [4.648, 5.775, 22.564], [8.064, 7.335, 19.122], [1.146, 1.786, 24.148], [2.902, 0.498, 24.513], [6.372, 1.871, 20.742], [4.7, 9.837, 19.037], [6.405, 9.884, 20.97], [6.38, 3.268, 19.301], [6.397, 4.371, 23.051], [8.144, 3.247, 22.757], [1.144, 7.037, 24.148], [0.421, 1.607, 18.53], [7.906, 9.92, 18.88], [8.145, 5.774, 22.567], [7.942, 5.901, 20.426], [4.702, 4.783, 18.804], [2.852, 9.937, 20.868], [1.143, 0.528, 22.567], [1.39, 9.842, 18.732], [6.404, 9.623, 23.046], [6.476, 8.598, 19.416], [9.826, 8.602, 18.69], [5.778, 8.302, 13.977], [3.101, 3.084, 14.987], [4.392, 1.937, 13.06], [2.711, 7.664, 17.047], [0.561, 6.71, 19.17], [3.22, 8.758, 14.318], [6.223, 5.39, 16.448], [4.501, 4.62, 13.32], [3.417, 10.216, 12.666], [7.904, 1.861, 14.239], [2.483, 2.534, 17.188], [1.539, 0.887, 12.407], [5.596, 1.296, 13.514], [2.9, 3.46, 16.274], [9.724, 2.75, 15.842], [4.682, 2.229, 18.894], [10.472, 0.093, 13.88], [10.014, 8.479, 15.8], [0.963, 5.985, 16.805], [3.046, 10.181, 16.52], [0.72, 6.196, 14.538], [0.442, 5.494, 19.669], [3.069, 4.764, 16.709], [1.067, 4.39, 19.003], [8.027, 5.228, 15.347], [4.74, 6.959, 12.093]]}, "structure_after_r2SCAN": {"cell_angstrom": [10.5, 10.5, 30.0], "elements": "O O Si O O O O Si O O O Si O O O Si O Si Si O O O O O O O Si O Si Si O O O Si O O Si O Si O Si O O O O Si O O Si O Si O O O O Si O O Si O O Si Si O O Si Si O Si Si O O O O Hf O O O O O O O O O Hf Hf O Hf Hf O O Hf O Hf O O O Hf O Hf Hf O O O O O O Hf Hf O O O Hf Hf O O Hf O Hf O O Hf O O O Hf O O O O Hf Hf O Hf O O O Hf O O O O Hf Hf Ca Ca O O O O O O O Ca B O O B B B O Ca B Ca O O B O O Ca O", "tags": "100010011000011001001011001001101010111110011001111100111000010011110011221211122212221211122112112121212221221112121211222212211112221121112121111111111111111111111111111", "positions_angstrom": [[6.478, 9.296, 10.012], [10.329, 9.98, 5.641], [3.38, 1.358, 6.344], [6.757, 5.049, 8.538], [0.939, 9.288, 9.999], [6.169, 8.656, 5.841], [4.841, 9.188, 8.023], [3.94, 7.263, 10.644], [4.71, 8.14, 15.855], [3.032, 5.545, 5.416], [8.821, 7.913, 5.717], [7.364, 7.682, 6.384], [7.902, 3.769, 6.569], [9.608, 8.462, 14.228], [2.686, 2.178, 10.303], [0.332, 0.782, 6.46], [10.494, 8.426, 7.749], [3.984, 2.147, 9.377], [10.331, 9.633, 8.839], [9.469, 2.91, 8.565], [8.992, 4.72, 10.484], [4.723, 3.605, 9.165], [2.241, 3.535, 12.43], [4.902, 0.855, 9.876], [10.488, 4.592, 6.861], [1.016, 7.548, 5.45], [10.089, 3.711, 9.846], [3.54, 8.05, 6.078], [9.413, 3.357, 7.005], [3.184, 8.808, 15.735], [8.401, 0.976, 13.509], [0.295, 0.471, 8.063], [0.155, 2.703, 10.951], [10.304, 8.426, 6.119], [6.647, 6.216, 13.527], [1.853, 0.997, 6.024], [0.994, 7.861, 10.787], [-0.041, 1.877, 15.472], [3.538, 3.355, 13.391], [7.821, 7.174, 10.491], [1.62, 2.317, 11.543], [9.912, 2.078, 6.137], [6.963, 6.157, 6.081], [4.631, 6.31, 9.518], [0.867, 4.58, 9.319], [3.625, 4.202, 6.182], [1.872, 6.428, 7.582], [2.362, 7.028, 10.617], [7.696, 8.419, 9.464], [4.021, 8.912, 10.474], [5.55, 4.939, 9.627], [0.754, 8.118, 12.361], [3.558, 1.579, 7.951], [3.666, 2.724, 5.493], [6.031, 4.863, 11.168], [5.043, 9.778, 9.52], [5.482, 10.503, 13.272], [4.324, 0.111, 5.877], [2.386, 6.914, 6.098], [5.187, 4.408, 6.55], [7.48, 7.823, 7.984], [10.407, 7.213, 13.476], [4.714, 9.126, 6.422], [2.556, 3.998, 7.406], [10.322, 6.942, 10.183], [9.078, 6.259, 10.97], [5.556, 5.61, 12.564], [6.398, 2.203, 13.917], [6.7, 4.818, 6.927], [1.29, 4.928, 7.817], [9.321, 6.381, 12.55], [8.87, 9.543, 9.474], [6.153, 5.937, 24.317], [0.903, 8.691, 22.557], [2.777, 3.647, 18.988], [0.894, 5.963, 22.365], [9.642, 3.868, 16.627], [8.393, 3.003, 14.859], [-0.127, 9.771, 16.041], [4.406, 8.692, 22.545], [4.405, 0.717, 22.36], [6.153, 0.686, 24.313], [2.8, 7.446, 20.25], [2.65, 5.938, 24.311], [9.655, 9.81, 22.854], [7.901, 1.974, 23.95], [2.944, 4.672, 20.674], [7.902, 7.222, 23.947], [0.742, 0.813, 20.222], [2.429, 2.048, 20.124], [7.773, 4.732, 18.701], [4.403, 1.975, 23.944], [4.401, 3.441, 22.554], [4.325, 0.966, 20.243], [7.754, 2.249, 18.581], [9.652, 8.375, 24.382], [9.685, 5.148, 20.364], [7.889, 0.875, 20.203], [6.15, 8.378, 24.369], [4.321, 6.226, 20.317], [4.402, 7.227, 23.938], [4.685, 7.504, 18.496], [6.15, 3.128, 24.378], [9.575, 2.218, 20.48], [0.898, 3.438, 22.554], [9.65, 5.933, 24.317], [7.908, 8.687, 22.556], [4.4, 6.263, 16.914], [9.648, 4.557, 22.847], [9.649, 3.126, 24.374], [6.121, 4.757, 20.676], [6.058, 7.321, 20.674], [9.437, 3.382, 18.81], [2.649, 4.559, 22.847], [9.635, 10.077, 20.62], [2.656, 8.377, 24.368], [2.836, 8.82, 18.925], [9.656, 0.685, 24.326], [1.108, 0.794, 16.865], [9.434, 7.572, 16.439], [2.65, 3.127, 24.374], [2.656, 9.81, 22.843], [7.908, 0.712, 22.369], [4.404, 5.962, 22.361], [7.828, 7.5, 18.928], [0.901, 1.974, 23.946], [2.657, 0.686, 24.311], [6.143, 2.054, 20.54], [4.471, 10.013, 18.838], [6.168, 10.069, 20.76], [6.149, 3.436, 19.102], [6.152, 4.559, 22.848], [7.899, 3.434, 22.554], [0.899, 7.224, 23.946], [0.171, 1.745, 18.352], [7.664, 10.088, 18.674], [7.9, 5.962, 22.365], [7.705, 6.074, 20.232], [4.452, 4.951, 18.61], [2.623, 10.101, 20.658], [0.898, 0.716, 22.365], [1.161, 9.989, 18.548], [6.159, 9.81, 22.843], [6.237, 8.768, 19.224], [9.582, 8.77, 18.504], [5.764, 8.377, 13.94], [3.056, 3.078, 14.887], [4.293, 1.981, 12.898], [2.47, 7.769, 16.86], [0.298, 6.874, 19.006], [2.957, 8.833, 14.146], [5.988, 5.537, 16.293], [4.481, 4.648, 13.283], [3.314, 10.253, 12.55], [7.774, 1.98, 14.064], [2.242, 2.651, 17.042], [1.476, 0.973, 12.379], [5.483, 1.338, 13.381], [2.721, 3.537, 16.124], [9.553, 2.883, 15.665], [4.448, 2.402, 18.713], [10.332, 0.195, 13.763], [9.802, 8.577, 15.644], [0.758, 6.087, 16.729], [2.802, 10.285, 16.33], [0.599, 6.259, 14.495], [0.199, 5.656, 19.506], [2.851, 4.859, 16.5], [0.838, 4.571, 18.818], [7.922, 5.332, 15.43], [4.684, 6.962, 12.054]]}, "run_times": ["melt and quench of 2 cells with the learned potential PET-MAD, 64 runs (171 atoms): 2,069 to 6,524 s each on 4 vCPUs (AMD EPYC, Intel Xeon).", "r²SCAN relaxation, 128 runs (171 atoms): 123 to 849 s each on 16 vCPUs (AMD EPYC, Intel Xeon).", "HSE06 single point, 4 runs (171 atoms): 473 to 707 s each on 16 vCPUs (AMD EPYC)."]}